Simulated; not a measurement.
{"formula": "Fr2KNiF6", "space_group": "I4/mmm", "property": "refractive index and optical absorption", "method": {"name": "r²SCAN+U by independent particles, moved to HSE06's gap, without excitons, local fields, phonons or spin–orbit coupling", "program": "dft", "known_error": "We have no test on magnets, and in our tests on 54 other crystals with direct gaps over 1.2 eV, it missed the refractive index measured below the gap by 3% on average."}, "notes": ["The onsets share the error of HSE06's gap. In our tests on 44 magnetic insulators of 3d metals, HSE06 missed the measured gap, mostly an edge of absorption, by 0.7 eV on average, and was usually too wide.", "Coordinates of k are in the reciprocal axes of the conventional cell.", "The remaining notes are on the crystal's structure and ground state.", "Nearly all the compounds of Fr from which the hull is built are copies of like elements' compounds, so a missing competing phase is likelier than usual.", "In our tests on five chlorides and bromides, the gap in r²SCAN with a U was up to 1.5 eV too narrow. We have tested no fluoride, whose gap may be several eV too narrow.", "r²SCAN+U can choose the wrong magnetic order, or give one to a crystal that really has none."], "caution": "Some of these results are doubtful; see the notes after them.", "structure": {"cell": {"a": 6.317, "c": 9.251}, "sites": [["Fr", "4d", 0, 0.5, 0.25], ["K", "2a", 0, 0, 0], ["Ni", "2b", 0, 0, 0.5], ["F", "4e", 0, 0, 0.2813], ["F", "8h", 0.2952, 0.2952, 0]], "relaxed_in": "r²SCAN+U (U = 2.4 eV on Ni)", "starting_structure": "a guess, made by putting other elements into another crystal's structure, with its cell estimated from like compounds, by learned potentials and a fit to DFT's volumes"}, "values": {"refractive_index_at_long_wavelengths": 1.59, "electronic_permittivity": 2.52, "refractive_index_at_589_nm": 1.61, "refractive_index_at_589_nm_by_polarisation": {"across c": 1.63, "along c": 1.56}, "birefringence_at_long_wavelengths": 0.059, "birefringence_at_589_nm": 0.067, "abbe_number": 45, "onset_of_direct_absorption_at_1_per_μm_eV": 4.16, "onset_above_band_gap_eV": 1.06, "onset_of_direct_absorption_at_10_per_μm_eV": 5.23, "direct_absorption_at_589_nm_per_μm": 0, "efficiency_of_an_ideal_solar_cell_0.5_μm_thick_by_direct_absorption_percent": 0.7}, "ground_state": {"method": "r²SCAN+U", "program": "dft", "energy_above_hull_meV_per_atom": 0, "magnetic_order": "ferromagnetic", "kind_of_order_is_decided_in_this_method": false}, "notes_on_the_results": {"notes": ["Every transition is moved up by 1.89 eV, which makes the least direct gap 3.13 eV, as in HSE06. The band gap in HSE06 is 3.10 eV, and without phonons nothing is absorbed between the two.", "The transition across r²SCAN+U's least direct gap, at the zone-boundary point k = (0.5, 0.5, 0.5), is forbidden or nearly so: its Kane energy 2|p|²/m is under 0.01 eV. No transition at that point up to 3.0 eV higher has a mean Kane energy of 1 eV.", "Direct absorption that is under 1 per μm, but can still matter in a thick piece, begins at the least direct gap of 3.13 eV.", "Some polarisation reaches 1 per μm at 3.22 eV, but from 3.32 to 4.12 eV none does, and only at 6.35 eV do they all. By axis, it is first reached at 3.22 eV across c and 6.35 eV along c. In between, the strongest absorption falls back to 0.00 per μm, at 3.54 eV.", "Up to 10 eV, the mean ε₂, smoothed by 0.1 eV, has peaks of 0.57 at 5.3 eV, 2.9 at 6.6 eV, 1.8 at 8.2 eV and 0.41 at 9.2 eV.", "Sunlight (AM1.5G) offers 1.4 mA/cm² above the band gap of 3.10 eV, of which a film 500 nm thick on a mirror, with no reflection at its front, absorbs 0.3. With only the radiative loss of a perfect absorber with that gap, a film's efficiency would be 0.7%. That is as uncertain as the absorption near the edge.", "The shift exceeds the gap that it corrects, so the strength of the absorption near the edge is uncertain. Where that absorption is strong, the index is uncertain too, even at long wavelengths. In a magnet one shift for all transitions is crude, and those within an ion's own shell, which colour many such crystals, are missing.", "A weaker band lies below the main absorption, and the onset at 1 per μm may be either's.", "The remaining notes are on the crystal's structure and ground state.", "The magnetic order is undecided, since the lowest states are too close to rank with confidence."]}, "run_times": {"this_property": ["HSE06 single point with band energies (10 atoms, 75 k-points, bands at 5 k-points, spin-polarised): 35 s on 32 vCPUs (Intel Xeon).", "r²SCAN+U single point with independent-particle optics, 2 runs (10 atoms, 200 k-points, spin-polarised): 45 s (1 k-point for the optics, 20 empty bands) and 9.2 min (42 empty bands, k·p interpolation between the k-points) on 4 vCPUs (Intel Xeon).", "Together these used 59 vCPU-minutes."]}}